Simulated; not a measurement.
{"material": "amorphous Pr₀.₇Ga₀.₃O₁.₅ on Ge", "family": "amorphous insulators on silicon, germanium and other cubic channels", "design": {"channel": "Ge", "host": "Pr", "guest": "Ga", "share": 0.3, "nitrogen": 0}, "what": "one periodic stack of amorphous Pr₀.₇Ga₀.₃O₁.₅ and Ge(001), with two interfaces", "formula": "Ga15Pr35Ge88O91", "method": "A stack is periodic, with two abrupt interfaces on Ge(001), and has no native oxide, interlayer, hydrogen or fixed charge. The insulator has just enough extra anions to take the electrons of the faces' cut bonds. The insulator was melted and quenched between the faces by the learned potential PET-MAD, with every mass set to 25 u, under restraints that keep the channel whole, its back bonds free of anions, the anions apart and the film unpolarised. Then r²SCAN relaxed it for up to about eight steps at one k-point, with the channel's inner planes held, and lined up the two sides by the potentials at their atoms. The insulator's edges are medians over 6 cells of the glass alone, which PET-MAD quenched and r²SCAN relaxed. They are from PBE0 with 1/ε∞ of exact exchange, in one snapshot of PET-MAD's zero-point and 300 K vibrations. The channel's edges are HSE06's at r²SCAN's lattice, with the valence edge raised as spin–orbit coupling raises r²SCAN's. The code is our DFT code, but for the channel's lattice and spin–orbit shift and the glass's ε∞, which are VASP's.", "check_against_measurements": {"summary": "This method failed its check, against internal photoemission from one group on 12 channels and photoemission from seven groups on silicon. Between channels, a change in the insulator's conduction edge over the channel's valence edge was 0.68 eV off (root mean square), where 0.5 was allowed and predicting no change gives 0.70. A change of insulator was 0.69 eV off for electrons, against 0.64, and 0.87 for holes, against 0.92. Without silica, both were about twice as far off as predicting no change. Against internal photoemission, the conduction edges of insulators other than silica lay 0.5 eV too low on silicon, on average, and 0.5 eV too high on germanium. Barriers for holes were 0.7 eV too high on average, and Al₂O₃'s and HfO₂'s on silicon 0.9 to 2.3 eV too high. Nine of the alloy channels weren't compared, SiGe among them. The channel's gap, which the barrier for electrons subtracts, is unchecked, as are the density, the permittivity and the bonds.", "properties": {}}, "known_limit": "Where our DFT code holds a lanthanide's 4f shell in the core, it uses pslibrary's PAW files with an added f projector. That projector was set by agreement with VASP, so a repeat in VASP isn't wholly independent.", "caveats": ["The potential feels no long-range field, and it sets where the ions near the interface end up, and so the interface's dipole. Melting eight pairs again in r²SCAN moved their mean barriers by up to 0.7 eV, and the standard errors leave that out.", "A stack has a gap if r²SCAN gives it over 0.3 eV at its one k-point. The others are averaged in, and the mean is unsound if they are the majority.", "The learned potential treated Pr as La. DFT has Pr with its 4f shell in the core, so the edges leave out any 4f levels.", "By our own rule, a cell is partly crystallised if its cations' strongest Bragg peak is over half a perfect crystal's. Glassy ones have 0.15 to 0.4 of it, and some lie between.", "The hybrid's gaps of these glasses can miss those of real films by about 2 eV either way. Silica's is 9.9 eV against a measured 8.9 (Afanas'ev and Stesmans, 2000)."], "this_stack": {"electron_barrier_ev": 2.478, "hole_barrier_ev": 2.057, "r2scan_gap_at_one_k_point_ev": 1.098}, "mean_of_all_stacks": {"electron_barrier_ev": 2.487, "hole_barrier_ev": 2.048, "percent_with_a_gap": 80.0}, "partly_crystallised": false, "strongest_bragg_peak_of_the_cations": 0.21, "mean_atom_of_the_channel_faces": {"bonds_to_insulator_anions": 2.125, "bonds_to_insulator_cations": 0.0, "bonds_along_the_face": 0.0, "share_with_under_four_bonds": 0.0}, "largest_force_left_ev_angstrom": 1.16, "quench_ps": 13.8, "structure_from_learned_potential": {"lattice_angstrom": [[11.361, 0.0, 0.0], [0.0, 11.361, 0.0], [0.0, 0.0, 34.151]], "sites_fractional": [["Ge", 0.9704, 0.9909, 0.42], ["Ge", 0.2656, 0.2619, 0.4211], ["Ge", 0.0503, 0.4919, 0.4236], ["Ge", 0.2319, 0.7319, 0.4132], ["Ge", 0.5344, 0.0253, 0.4165], ["Ge", 0.7462, 0.2395, 0.4044], ["Ge", 0.4673, 0.4791, 0.4186], ["Ge", 0.7561, 0.7679, 0.4122], ["Ge", 0.1343, 0.3656, 0.3736], ["Ge", 0.3797, 0.1286, 0.3789], ["Ge", 0.1193, 0.8824, 0.3787], ["Ge", 0.3717, 0.62, 0.3732], ["Ge", 0.6121, 0.3782, 0.3743], ["Ge", 0.8816, 0.1168, 0.3695], ["Ge", 0.6211, 0.8806, 0.3719], ["Ge", 0.8631, 0.6226, 0.3747], ["Ge", 0.0019, 0.2508, 0.3321], ["Ge", 0.2509, 0.0021, 0.3364], ["Ge", 0.0011, 0.7505, 0.335], ["Ge", 0.2496, 0.4977, 0.3317], ["Ge", 0.4963, 0.2482, 0.3329], ["Ge", 0.7488, 0.998, 0.3303], ["Ge", 0.4974, 0.7483, 0.333], ["Ge", 0.743, 0.4972, 0.3327], ["Ge", 0.125, 0.125, 0.2911], ["Ge", 0.375, 0.375, 0.2911], ["Ge", 0.125, 0.625, 0.2911], ["Ge", 0.375, 0.875, 0.2911], ["Ge", 0.625, 0.125, 0.2911], ["Ge", 0.875, 0.375, 0.2911], ["Ge", 0.625, 0.625, 0.2911], ["Ge", 0.875, 0.875, 0.2911], ["Ge", 0.0, 0.0, 0.2495], ["Ge", 0.25, 0.25, 0.2495], ["Ge", 0.0, 0.5, 0.2495], ["Ge", 0.25, 0.75, 0.2495], ["Ge", 0.5, 0.0, 0.2495], ["Ge", 0.75, 0.25, 0.2495], ["Ge", 0.5, 0.5, 0.2495], ["Ge", 0.75, 0.75, 0.2495], ["Ge", 0.125, 0.375, 0.2079], ["Ge", 0.375, 0.125, 0.2079], ["Ge", 0.125, 0.875, 0.2079], ["Ge", 0.375, 0.625, 0.2079], ["Ge", 0.625, 0.375, 0.2079], ["Ge", 0.875, 0.125, 0.2079], ["Ge", 0.625, 0.875, 0.2079], ["Ge", 0.875, 0.625, 0.2079], ["Ge", 0.0, 0.25, 0.1663], ["Ge", 0.25, 0.0, 0.1663], ["Ge", 0.0, 0.75, 0.1663], ["Ge", 0.25, 0.5, 0.1663], ["Ge", 0.5, 0.25, 0.1663], ["Ge", 0.75, 0.0, 0.1663], ["Ge", 0.5, 0.75, 0.1663], ["Ge", 0.75, 0.5, 0.1663], ["Ge", 0.125, 0.125, 0.1247], ["Ge", 0.375, 0.375, 0.1247], ["Ge", 0.125, 0.625, 0.1247], ["Ge", 0.375, 0.875, 0.1247], ["Ge", 0.625, 0.125, 0.1247], ["Ge", 0.875, 0.375, 0.1247], ["Ge", 0.625, 0.625, 0.1247], ["Ge", 0.875, 0.875, 0.1247], ["Ge", 0.0003, 0.997, 0.0793], ["Ge", 0.2565, 0.2447, 0.0846], ["Ge", 0.9973, 0.5004, 0.0806], ["Ge", 0.2452, 0.7574, 0.082], ["Ge", 0.5066, 0.9918, 0.0848], ["Ge", 0.7525, 0.2499, 0.0811], ["Ge", 0.4956, 0.5, 0.0827], ["Ge", 0.7669, 0.7374, 0.0843], ["Ge", 0.1361, 0.3713, 0.0441], ["Ge", 0.3744, 0.1084, 0.0455], ["Ge", 0.1249, 0.8724, 0.0336], ["Ge", 0.3721, 0.6335, 0.0427], ["Ge", 0.6199, 0.3733, 0.041], ["Ge", 0.8782, 0.1261, 0.0365], ["Ge", 0.6524, 0.8771, 0.0478], ["Ge", 0.8891, 0.636, 0.0344], ["Ge", 0.0317, 0.2392, 0.9997], ["Ge", 0.2482, 0.0181, 0.9947], ["Ge", 0.0683, 0.7233, 0.9809], ["Ge", 0.2427, 0.5076, 0.0015], ["Ge", 0.5139, 0.2114, 0.0056], ["Ge", 0.738, 0.006, 0.996], ["Ge", 0.5353, 0.7449, 0.0111], ["Ge", 0.7236, 0.5212, 0.0004], ["Pr", 0.4965, 0.7597, 0.4811], ["O", 0.1404, 0.2377, 0.6686], ["O", 0.3183, 0.0257, 0.9487], ["O", 0.2534, 0.7291, 0.6623], ["O", 0.846, 0.3938, 0.7173], ["O", 0.6026, 0.4105, 0.8626], ["O", 0.3314, 0.481, 0.9605], ["O", 0.2004, 0.76, 0.9546], ["Pr", 0.3962, 0.707, 0.9352], ["O", 0.5246, 0.2265, 0.8069], ["Pr", 0.9023, 0.2548, 0.6718], ["Pr", 0.6087, 0.9985, 0.6807], ["O", 0.817, 0.6196, 0.754], ["Pr", 0.1753, 0.1252, 0.7287], ["O", 0.7113, 0.186, 0.6497], ["Pr", 0.5192, 0.9987, 0.9214], ["O", 0.646, 0.6654, 0.6872], ["O", 0.2746, 0.0399, 0.5448], ["O", 0.1528, 0.6911, 0.7481], ["O", 0.2129, 0.0686, 0.8668], ["O", 0.6229, 0.113, 0.9824], ["O", 0.7562, 0.9238, 0.6358], ["Pr", 0.1612, 0.1227, 0.6033], ["Pr", 0.446, 0.6285, 0.6678], ["O", 0.6483, 0.1569, 0.8874], ["Ga", 0.2754, 0.3305, 0.6639], ["O", 0.1408, 0.1346, 0.9809], ["Pr", 0.7047, 0.773, 0.589], ["O", 0.9692, 0.72, 0.9394], ["O", 0.1492, 0.2501, 0.5416], ["Pr", 0.9507, 0.4982, 0.9264], ["O", 0.3762, 0.6869, 0.5314], ["Ga", 0.3175, 0.9476, 0.8529], ["O", 0.5084, 0.8495, 0.7945], ["O", 0.859, 0.387, 0.5209], ["O", 0.3477, 0.39, 0.4385], ["O", 0.1566, 0.3172, 0.8607], ["O", 0.7115, 0.7222, 0.4595], ["O", 0.8959, 0.4154, 0.6314], ["O", 0.6547, 0.1299, 0.4321], ["Ga", 0.2998, 0.8872, 0.6671], ["O", 0.4361, 0.8843, 0.6952], ["O", 0.5741, 0.632, 0.8242], ["O", 0.4474, 0.5586, 0.8958], ["O", 0.5027, 0.7329, 0.6068], ["O", 0.1002, 0.5644, 0.9838], ["O", 0.2972, 0.7569, 0.4586], ["O", 0.0713, 0.4306, 0.4697], ["Pr", 0.911, 0.506, 0.5748], ["O", 0.5752, 0.3323, 0.482], ["Pr", 0.1372, 0.76, 0.8876], ["Ga", 0.5494, 0.2497, 0.859], ["O", 0.7477, 0.447, 0.9552], ["O", 0.767, 0.97, 0.946], ["O", 0.8627, 0.8753, 0.4296], ["Ga", 0.7682, 0.4598, 0.7583], ["O", 0.8984, 0.5321, 0.4184], ["O", 0.1267, 0.5609, 0.8872], ["Ga", 0.7576, 0.4646, 0.8565], ["O", 0.2838, 0.9746, 0.6237], ["Pr", 0.5271, 0.2631, 0.622], ["Pr", 0.9279, 0.9218, 0.6694], ["Pr", 0.3044, 0.2069, 0.8171], ["O", 0.2935, 0.4718, 0.6874], ["O", 0.9627, 0.0886, 0.6206], ["Pr", 0.7607, 0.9304, 0.4956], ["Pr", 0.729, 0.502, 0.4829], ["Ga", 0.5749, 0.7891, 0.841], ["O", 0.6041, 0.623, 0.9828], ["O", 0.6962, 0.5875, 0.5418], ["O", 0.3429, 0.4359, 0.5306], ["O", 0.9964, 0.2987, 0.9529], ["O", 0.9486, 0.128, 0.8723], ["Pr", 0.6099, 0.6843, 0.7543], ["Pr", 0.2625, 0.5088, 0.7542], ["Pr", 0.0318, 0.9961, 0.8276], ["Pr", 0.7988, 0.7965, 0.8937], ["O", 0.4592, 0.0259, 0.8536], ["O", 0.9706, 0.8077, 0.8533], ["Ga", 0.6832, 0.2179, 0.4828], ["O", 0.2022, 0.1916, 0.4625], ["O", 0.8604, 0.359, 0.8823], ["Pr", 0.9677, 0.2882, 0.8229], ["Ga", 0.8772, 0.01, 0.7515], ["O", 0.2131, 0.8548, 0.8233], ["Ga", 0.1849, 0.472, 0.847], ["O", 0.9799, 0.8921, 0.7696], ["O", 0.524, 0.9585, 0.4617], ["O", 0.5937, 0.1073, 0.7376], ["O", 0.5125, 0.4708, 0.6294], ["O", 0.9561, 0.0584, 0.4657], ["Pr", 0.5063, 0.2863, 0.7379], ["Pr", 0.9888, 0.2546, 0.4929], ["Pr", 0.3225, 0.8451, 0.762], ["O", 0.4108, 0.6505, 0.7407], ["Pr", 0.4252, 0.9136, 0.5735], ["O", 0.5535, 0.0456, 0.6027], ["O", 0.1212, 0.5106, 0.5579], ["O", 0.8122, 0.5973, 0.8801], ["O", 0.3124, 0.0452, 0.772], ["Pr", 0.5168, 0.4137, 0.9349], ["O", 0.7727, 0.9322, 0.7188], ["O", 0.592, 0.8541, 0.5322], ["O", 0.8467, 0.6561, 0.6132], ["O", 0.7224, 0.8573, 0.8325], ["O", 0.3383, 0.4782, 0.8235], ["O", 0.4057, 0.2354, 0.6771], ["Pr", 0.5027, 0.5461, 0.5676], ["Ga", 0.1329, 0.7443, 0.698], ["Pr", 0.2364, 0.2092, 0.9175], ["O", 0.8112, 0.421, 0.8079], ["O", 0.4937, 0.8458, 0.9737], ["O", 0.0917, 0.5007, 0.8032], ["O", 0.0986, 0.168, 0.7903], ["O", 0.8257, 0.9108, 0.5547], ["O", 0.3055, 0.3001, 0.7561], ["O", 0.4391, 0.2451, 0.9618], ["Ga", 0.4495, 0.3019, 0.518], ["O", 0.6087, 0.465, 0.7508], ["Ga", 0.4794, 0.5213, 0.8455], ["O", 0.8379, 0.0951, 0.7948], ["Pr", 0.8316, 0.183, 0.9183], ["Pr", 0.9762, 0.6965, 0.7878], ["Ga", 0.2198, 0.385, 0.5643], ["Pr", 0.2284, 0.588, 0.5023], ["Pr", 0.6266, 0.0357, 0.8006], ["O", 0.9641, 0.0883, 0.7124], ["O", 0.4077, 0.2769, 0.8843], ["O", 0.5438, 0.3334, 0.5604], ["Pr", 0.7681, 0.0806, 0.5901], ["O", 0.5781, 0.8092, 0.8948], ["O", 0.7462, 0.1256, 0.5186], ["O", 0.123, 0.6292, 0.4331], ["O", 0.172, 0.9141, 0.7022], ["Ga", 0.2831, 0.1679, 0.513], ["O", 0.981, 0.7264, 0.6848], ["O", 0.8019, 0.2933, 0.4504], ["O", 0.5208, 0.5562, 0.4592], ["O", 0.284, 0.3139, 0.6076], ["Pr", 0.8294, 0.583, 0.6767], ["O", 0.3361, 0.8338, 0.8905]]}, "structure_after_r2scan": {"lattice_angstrom": [[11.361, 0.0, 0.0], [0.0, 11.361, 0.0], [0.0, 0.0, 34.151]], "sites_fractional": [["Ge", 0.966, 0.9953, 0.4176], ["Ge", 0.2635, 0.2701, 0.4207], ["Ge", 0.043, 0.4956, 0.4247], ["Ge", 0.232, 0.7317, 0.4132], ["Ge", 0.5317, 0.0243, 0.4167], ["Ge", 0.7359, 0.2332, 0.4097], ["Ge", 0.4638, 0.4831, 0.4151], ["Ge", 0.7543, 0.7807, 0.4122], ["Ge", 0.1275, 0.3701, 0.3743], ["Ge", 0.3771, 0.1309, 0.3796], ["Ge", 0.1182, 0.8831, 0.3795], ["Ge", 0.3671, 0.6228, 0.3713], ["Ge", 0.6121, 0.3739, 0.3756], ["Ge", 0.8726, 0.124, 0.3699], ["Ge", 0.6184, 0.8852, 0.3708], ["Ge", 0.8559, 0.631, 0.375], ["Ge", 0.0001, 0.2507, 0.3319], ["Ge", 0.2502, 0.0019, 0.3361], ["Ge", 0.0006, 0.7503, 0.3353], ["Ge", 0.2468, 0.4965, 0.331], ["Ge", 0.4957, 0.2475, 0.3328], ["Ge", 0.7491, 0.9992, 0.3297], ["Ge", 0.4978, 0.749, 0.3321], ["Ge", 0.7425, 0.4961, 0.3334], ["Ge", 0.125, 0.125, 0.2911], ["Ge", 0.375, 0.375, 0.2911], ["Ge", 0.125, 0.625, 0.2911], ["Ge", 0.375, 0.875, 0.2911], ["Ge", 0.625, 0.125, 0.2911], ["Ge", 0.875, 0.375, 0.2911], ["Ge", 0.625, 0.625, 0.2911], ["Ge", 0.875, 0.875, 0.2911], ["Ge", 0.0, 0.0, 0.2495], ["Ge", 0.25, 0.25, 0.2495], ["Ge", 0.0, 0.5, 0.2495], ["Ge", 0.25, 0.75, 0.2495], ["Ge", 0.5, 0.0, 0.2495], ["Ge", 0.75, 0.25, 0.2495], ["Ge", 0.5, 0.5, 0.2495], ["Ge", 0.75, 0.75, 0.2495], ["Ge", 0.125, 0.375, 0.2079], ["Ge", 0.375, 0.125, 0.2079], ["Ge", 0.125, 0.875, 0.2079], ["Ge", 0.375, 0.625, 0.2079], ["Ge", 0.625, 0.375, 0.2079], ["Ge", 0.875, 0.125, 0.2079], ["Ge", 0.625, 0.875, 0.2079], ["Ge", 0.875, 0.625, 0.2079], ["Ge", 0.0, 0.25, 0.1663], ["Ge", 0.25, 0.0, 0.1663], ["Ge", 0.0, 0.75, 0.1663], ["Ge", 0.25, 0.5, 0.1663], ["Ge", 0.5, 0.25, 0.1663], ["Ge", 0.75, 0.0, 0.1663], ["Ge", 0.5, 0.75, 0.1663], ["Ge", 0.75, 0.5, 0.1663], ["Ge", 0.125, 0.125, 0.1247], ["Ge", 0.375, 0.375, 0.1247], ["Ge", 0.125, 0.625, 0.1247], ["Ge", 0.375, 0.875, 0.1247], ["Ge", 0.625, 0.125, 0.1247], ["Ge", 0.875, 0.375, 0.1247], ["Ge", 0.625, 0.625, 0.1247], ["Ge", 0.875, 0.875, 0.1247], ["Ge", 0.0001, 0.9956, 0.0791], ["Ge", 0.2543, 0.245, 0.0847], ["Ge", 0.9977, 0.5, 0.0804], ["Ge", 0.2443, 0.7582, 0.0825], ["Ge", 0.5056, 0.9926, 0.0853], ["Ge", 0.7514, 0.2503, 0.0814], ["Ge", 0.4955, 0.4997, 0.0832], ["Ge", 0.7673, 0.7383, 0.0838], ["Ge", 0.1361, 0.3711, 0.0429], ["Ge", 0.3722, 0.1084, 0.0461], ["Ge", 0.1247, 0.8705, 0.0326], ["Ge", 0.3704, 0.6331, 0.0438], ["Ge", 0.6171, 0.372, 0.0413], ["Ge", 0.8757, 0.1253, 0.0366], ["Ge", 0.6486, 0.8767, 0.0479], ["Ge", 0.8883, 0.6334, 0.0332], ["Ge", 0.0307, 0.2361, 0.9996], ["Ge", 0.2495, 0.0197, 0.9943], ["Ge", 0.0663, 0.7196, 0.9792], ["Ge", 0.2443, 0.5103, 0.0011], ["Ge", 0.5045, 0.2157, 0.006], ["Ge", 0.7272, 0.0104, 0.9964], ["Ge", 0.5313, 0.7441, 0.0117], ["Ge", 0.7186, 0.519, 0.0005], ["Pr", 0.4955, 0.7553, 0.4845], ["O", 0.146, 0.2325, 0.669], ["O", 0.3229, 0.0279, 0.9492], ["O", 0.2548, 0.7309, 0.6609], ["O", 0.8463, 0.3985, 0.715], ["O", 0.5988, 0.4038, 0.8627], ["O", 0.3394, 0.4976, 0.9614], ["O", 0.1976, 0.7591, 0.9537], ["Pr", 0.3972, 0.7048, 0.9346], ["O", 0.5189, 0.2182, 0.8074], ["Pr", 0.9036, 0.2532, 0.6716], ["Pr", 0.6072, 0.9946, 0.6791], ["O", 0.8181, 0.6173, 0.7541], ["Pr", 0.172, 0.121, 0.7294], ["O", 0.717, 0.1896, 0.6486], ["Pr", 0.5222, 0.9913, 0.9202], ["O", 0.6441, 0.6612, 0.688], ["O", 0.2758, 0.0451, 0.5452], ["O", 0.1524, 0.6902, 0.7454], ["O", 0.2193, 0.0623, 0.8655], ["O", 0.6106, 0.1144, 0.983], ["O", 0.7584, 0.9135, 0.6354], ["Pr", 0.1615, 0.127, 0.6045], ["Pr", 0.4462, 0.6283, 0.6678], ["O", 0.6411, 0.1584, 0.8918], ["Ga", 0.278, 0.3309, 0.6638], ["O", 0.1401, 0.1337, 0.9803], ["Pr", 0.6986, 0.7742, 0.586], ["O", 0.9668, 0.7142, 0.9381], ["O", 0.1426, 0.2499, 0.5419], ["Pr", 0.9456, 0.4936, 0.9253], ["O", 0.3686, 0.688, 0.5328], ["Ga", 0.322, 0.94, 0.8506], ["O", 0.5067, 0.8414, 0.7932], ["O", 0.8264, 0.3804, 0.5208], ["O", 0.3481, 0.3962, 0.4376], ["O", 0.1492, 0.3098, 0.8589], ["O", 0.7055, 0.7342, 0.4587], ["O", 0.9124, 0.4133, 0.6315], ["O", 0.6522, 0.1187, 0.434], ["Ga", 0.2995, 0.8886, 0.667], ["O", 0.4354, 0.8833, 0.6955], ["O", 0.5741, 0.6263, 0.8246], ["O", 0.4408, 0.5541, 0.8944], ["O", 0.4986, 0.7354, 0.6066], ["O", 0.0999, 0.5616, 0.9835], ["O", 0.3004, 0.7526, 0.4581], ["O", 0.0578, 0.4357, 0.4711], ["Pr", 0.9144, 0.4945, 0.5743], ["O", 0.5831, 0.3424, 0.4814], ["Pr", 0.1384, 0.7448, 0.8858], ["Ga", 0.5454, 0.2419, 0.8592], ["O", 0.7387, 0.4467, 0.9551], ["O", 0.757, 0.9716, 0.9469], ["O", 0.8563, 0.8876, 0.4322], ["Ga", 0.7705, 0.4571, 0.7577], ["O", 0.894, 0.5456, 0.4192], ["O", 0.1203, 0.5465, 0.8881], ["Ga", 0.7543, 0.4583, 0.8557], ["O", 0.2827, 0.9799, 0.6248], ["Pr", 0.5353, 0.2657, 0.6223], ["Pr", 0.9255, 0.9255, 0.6721], ["Pr", 0.2978, 0.2076, 0.816], ["O", 0.2919, 0.4733, 0.6868], ["O", 0.9634, 0.0857, 0.6223], ["Pr", 0.7355, 0.9505, 0.4938], ["Pr", 0.7166, 0.5219, 0.4781], ["Ga", 0.573, 0.7848, 0.8408], ["O", 0.6005, 0.6219, 0.9845], ["O", 0.6526, 0.6111, 0.5323], ["O", 0.3388, 0.4352, 0.5293], ["O", 0.9868, 0.2945, 0.9538], ["O", 0.948, 0.1123, 0.8727], ["Pr", 0.6092, 0.6766, 0.7548], ["Pr", 0.2621, 0.5084, 0.7537], ["Pr", 0.0457, 0.9869, 0.8269], ["Pr", 0.8002, 0.7901, 0.8912], ["O", 0.4668, 0.0134, 0.8535], ["O", 0.9728, 0.8005, 0.852], ["Ga", 0.7136, 0.2664, 0.4986], ["O", 0.2009, 0.2046, 0.4629], ["O", 0.8544, 0.3517, 0.883], ["Pr", 0.9515, 0.2663, 0.824], ["Ga", 0.8759, 0.0149, 0.7532], ["O", 0.2133, 0.8437, 0.8231], ["Ga", 0.1791, 0.4648, 0.8458], ["O", 0.9808, 0.8973, 0.7691], ["O", 0.5177, 0.9496, 0.4603], ["O", 0.5861, 0.1047, 0.7357], ["O", 0.5122, 0.471, 0.63], ["O", 0.973, 0.0688, 0.4619], ["Pr", 0.5019, 0.2836, 0.7384], ["Pr", 0.9931, 0.2507, 0.4917], ["Pr", 0.3206, 0.8385, 0.7599], ["O", 0.4099, 0.6457, 0.7404], ["Pr", 0.4227, 0.9184, 0.5755], ["O", 0.5557, 0.0449, 0.6063], ["O", 0.1174, 0.5108, 0.5567], ["O", 0.8093, 0.5899, 0.8805], ["O", 0.3051, 0.0368, 0.7759], ["Pr", 0.5163, 0.4106, 0.9329], ["O", 0.7716, 0.9378, 0.7199], ["O", 0.5808, 0.8724, 0.5324], ["O", 0.8263, 0.6361, 0.6077], ["O", 0.719, 0.855, 0.8321], ["O", 0.3361, 0.4658, 0.8225], ["O", 0.4119, 0.241, 0.6758], ["Pr", 0.4909, 0.5454, 0.5683], ["Ga", 0.1311, 0.7422, 0.6953], ["Pr", 0.2347, 0.2012, 0.9152], ["O", 0.8113, 0.4137, 0.8075], ["O", 0.4923, 0.8425, 0.974], ["O", 0.097, 0.5177, 0.8027], ["O", 0.0935, 0.1628, 0.7904], ["O", 0.8162, 0.9069, 0.5509], ["O", 0.298, 0.2951, 0.754], ["O", 0.4233, 0.2586, 0.9651], ["Ga", 0.4528, 0.3051, 0.5155], ["O", 0.6097, 0.4582, 0.7514], ["Ga", 0.4762, 0.5154, 0.8446], ["O", 0.8287, 0.1008, 0.7955], ["Pr", 0.8299, 0.1758, 0.9183], ["Pr", 0.9798, 0.6957, 0.7861], ["Ga", 0.2166, 0.3846, 0.5636], ["Pr", 0.2253, 0.5883, 0.5019], ["Pr", 0.6182, 0.0292, 0.7977], ["O", 0.9638, 0.0932, 0.7143], ["O", 0.4045, 0.2693, 0.885], ["O", 0.5453, 0.332, 0.5587], ["Pr", 0.7739, 0.0714, 0.5911], ["O", 0.5793, 0.8016, 0.8953], ["O", 0.7657, 0.1357, 0.5218], ["O", 0.1247, 0.628, 0.4334], ["O", 0.1719, 0.9134, 0.7024], ["Ga", 0.2855, 0.1707, 0.5129], ["O", 0.9787, 0.7273, 0.6812], ["O", 0.8074, 0.2949, 0.4511], ["O", 0.5232, 0.5637, 0.4538], ["O", 0.2803, 0.3152, 0.6071], ["Pr", 0.8278, 0.5817, 0.6749], ["O", 0.3326, 0.8288, 0.8897]]}, "definitions": "The barrier for holes is the channel's valence edge less the insulator's, and that for electrons is the insulator's conduction edge less the channel's. By our own rule, the glass's valence edge passes over one filled level for every 20 anions, which in oxides usually puts it 0.2 to 0.7 eV under the highest, and with nitrogen can put it further. Its conduction edge passes over up to as many empty levels that are spread over fewer than ten atoms.", "run_times": ["r²SCAN and HSE06 on the channel's crystal in our DFT code (8 atoms): 44 s on 16 vCPUs (Intel Xeon).", "melt, quench and vibrations of the glass with PET-MAD, 6 runs (100 atoms): 1,234 to 2,004 s each on 4 vCPUs (AMD EPYC, Intel Xeon).", "r²SCAN relaxation of the glass in our DFT code, 6 runs (100 atoms): 270 to 1,003 s each on 16 vCPUs (AMD EPYC, Intel Xeon).", "levels of the glass in our DFT code, once with HSE06 and twice with dielectric-dependent PBE0, 6 runs (100 atoms): 258 to 734 s each on 16 vCPUs (AMD EPYC, Intel Xeon).", "melt and quench of the insulator on the channel with PET-MAD, 10 runs (229 atoms): 833 to 2,059 s each on 16 vCPUs (AMD EPYC, Intel Xeon).", "r²SCAN relaxation of the stack in our DFT code, 10 runs (229 atoms): 389 to 681 s each on 16 vCPUs (AMD EPYC, Intel Xeon)."]}